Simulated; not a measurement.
{"formula": "GdSeF", "space_group": "P4/nmm", "property": "electric field gradients and quadrupole couplings", "method": {"name": "r²SCAN", "program": "dft", "known_error": "In our tests on 74 crystals, none a known magnet or with a U, 83 quadrupole couplings lay typically 10% from the measured ones, but small ones can be far off, and in four salts with nearly degenerate d orbitals Fe's Mössbauer splittings were mostly 1.6 to 3 times too large."}, "notes": ["The gradients are for atoms at rest. Vzz is the tensor's principal value of largest size. A coupling is the size of eQVzz/h, for the isotope's tabulated quadrupole moment Q (Stone, IAEA, INDC(NDS)-0833, 2021).", "Spin–orbit coupling is left out, which can move the gradients at and beside Gd. In our tests it moved some heavy elements' by next to nothing, and Bi's in Bi₂Se₃ by over half.", "The gradient at Gd is less sure than the known error says: in our tests on three metals, Gd's was 0.4 to 1.6 times the measured one.", "The gradients are those of the magnetic state, whose order, uneven filling of the orbitals or slight distortion can give a site a gradient or an asymmetry that the structure's symmetry forbids. Where it makes a site's atoms differ, the largest is given. An NQR line leaves out the hyperfine field of that order, which would split it.", "The remaining notes are on the crystal's structure and ground state.", "The gap in r²SCAN is typically 20 to 30% too narrow, by our tests.", "r²SCAN can choose the wrong magnetic order, or give one to a crystal that really has none."], "caution": "The crystal's structure or ground state is in some doubt; see the notes after the results.", "values": {"sites": {"Gd": {"Vzz_1e21_V_per_m2": 6.27, "asymmetry": 0.0, "Vzz_axis": "along c", "isotope": "155Gd", "quadrupole_coupling_size_MHz": 193, "highest_NQR_line_MHz": 96.3}, "Se": {"Vzz_1e21_V_per_m2": -4.6, "asymmetry": 0.0}, "F": {"Vzz_1e21_V_per_m2": 0.74, "asymmetry": 0.0}}}, "structure": {"origin_choice": 2, "cell": {"a": 3.933, "c": 7.102}, "sites": [["Gd", "2c", 0.25, 0.25, 0.2167], ["Se", "2c", 0.25, 0.25, 0.6458], ["F", "2a", 0.75, 0.25, 0]], "relaxed_in": "r²SCAN", "starting_structure": "a calculated one, made by putting other elements into a structure from the Materials Project or the Crystallography Open Database and relaxing it with the learned potential PET-OMat"}, "ground_state": {"method": "r²SCAN", "program": "dft", "energy_above_hull_meV_per_atom": 0, "magnetic_order": "antiferromagnetic"}, "notes_on_the_results": {"notes": ["The remaining notes are on the crystal's structure and ground state.", "Learned potentials relaxed some other structures of this formula and put them higher, and DFT didn't calculate them, so one may still be lower."]}, "run_times": {"this_property": ["r²SCAN single point with electric field gradients (12 atoms, 250 k-points, spin-polarised): 28 s on 16 vCPUs (AMD EPYC)."]}}